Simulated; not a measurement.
{"material": "amorphous SiO₂/largely crystalline HfO₂ with an oxide layer of 50% B and 50% Ca, at 10.9×10¹⁴ cations/cm²", "family": "thinner and thicker dipole layers between amorphous silica and largely crystalline hafnia", "design": {"dopant": "B", "codopant": "Ca", "share": 50, "cations": 12}, "added_cations_1e14_per_cm2": {"B": 5.44, "Ca": 5.44}, "method": "Learned potentials made this structure. NEP89 quenched the two films, and PET-MAD relaxed them, and then, with every mass set to 25 u, melted the middle of the stack at 5000 K, held it at 3200 K for 4.5 ps, cooled it to 1400 K in 9 ps and then to 100 K, and relaxed it. r²SCAN at 500 eV (PAW, Γ point, dipole correction) then relaxed it for up to 12 steps, towards 0.12 eV/Å. Atoms tagged 0 stayed where the potentials put them, and those tagged 2 moved as one body. The undoped stacks' and crystalline oxides' values were calculated beforehand in the DFT code, with the same PAW files. A threshold shift is the vacuum step of a blank, which is the same stack with a layer of HfO₂, less this stack's. The blank's layer has as many cations as this one. What HSE06 adds to the blank is taken from a blank with eight. No cell was tested for whether bonds still join the silica to the hafnia.", "check_against_measurements": "At this dose the method failed its check. With La, Al and Y, mean shifts from the blank were 0.37 V off, where predicting no shift gives 0.29, though the three came out in the measured order. From the stack with no layer, which wasn't the check's zero, they were 0.20 V off. The measured values were interpolated or scaled from other doses, and the other elements and quantities are unchecked at this one. No measured shift was compared for B. No measured shift was compared for Ca.", "limits": "There is no silicon channel, gate metal or fixed charge, and the layer was put at the interface by hand. The potentials have no explicit long-range electrostatics. PET-MAD's energies favour large dipoles more than r²SCAN's do, so it probably exaggerates differences between layers. The slab's free faces can set its gap. The melt's height is fixed by an assumed volume for each oxide, which the added thickness mostly repeats.", "note": "This is one small glass. Its step scatters from glass to glass by 0.6 to 1.2 V, depending on the layer, so only the mean of many is a prediction. A state's shares are as the DFT code divides it among the atoms, and another division would give other shares.", "zero_of_the_shifts": "The blank only adds HfO₂ to HfO₂, which should shift nothing, yet its vacuum step lies 0.41 ± 0.05 V from that of the stack with no layer, for an unknown cause. So the zero of these shifts is unsure by about that much, and those from the blank were mostly more negative than the measured ones.", "threshold_shift_of_all_cells_V": {"mean": -0.853, "standard_error": 0.074, "cells": 128, "mean_from_the_stack_with_no_layer": -0.443}, "r2SCAN": {"vacuum_step_hafnia_less_silica_eV": -0.749, "slab_gap_eV": 3.882, "highest_filled_state_shares": {"O": 0.94, "Si": 0.01, "Hf": 0.02, "B": 0.02, "Ca": 0.01}, "lowest_empty_state_shares": {"O": 0.56, "Si": 0.4, "Hf": 0.0, "B": 0.01, "Ca": 0.03}, "threshold_shift_V": -0.32, "largest_force_left_eV_per_angstrom": 0.668, "dopants": {"B": {"effective_coordination_number": 2.78, "oxygen_bond_angstrom": 1.353, "share_of_its_oxygens_on_Si": 0.07, "share_of_its_oxygens_on_Hf": 0.47}, "Ca": {"effective_coordination_number": 4.63, "oxygen_bond_angstrom": 2.327, "share_of_its_oxygens_on_Si": 0.42, "share_of_its_oxygens_on_Hf": 0.33}}, "Si_O_Si_bridges": 44, "oxygens_on_one_Si": 8, "O_O_bonds": 0}, "HSE06_on_that_structure": {"vacuum_step_hafnia_less_silica_eV": -0.845, "slab_gap_eV": 4.988}, "structure_from_the_learned_potentials": {"cell_angstrom": [10.5, 10.5, 30.0], "elements": "O O Si O Si O Si O O O O Si O Si O O Si O O O O O O Si O O O O Si O O O Si Si Si O O Si O O Si O Si O O Si Si O O Si O Si Si O Si Si O O O O O O O O O O O Si O O Si Si O O Hf Hf O O O Hf Hf O O O O Hf Hf O Hf O Hf Hf O O O O O O O Hf Hf O O O O O O O O O Hf Hf O O O Hf Hf O O Hf O Hf O O O O Hf O Hf Hf O Hf Hf O O O O O Hf O Hf O O O B O Ca O B O Ca O O O Ca O B O B B O Ca Ca Ca O O O O O B O", "tags": "000011001110110101010000001100001000010110110011101011110100011001001010111221221112122122212111212211112111122112121222212221112221122212121221111111111111111111111111111", "positions_angstrom": [[2.664, 7.051, 7.658], [5.564, 3.476, 8.13], [6.219, 0.589, 7.159], [2.446, 10.055, 9.069], [4.275, 3.984, 12.041], [6.321, 0.754, 10.777], [6.163, 3.412, 6.629], [1.375, 8.033, 5.625], [7.365, 6.757, 16.759], [8.694, 7.889, 14.65], [2.788, 10.167, 11.922], [8.824, 4.387, 7.447], [8.757, 5.562, 14.683], [6.565, 6.066, 11.832], [7.292, 1.156, 8.272], [0.842, 5.571, 10.917], [5.41, 6.345, 6.136], [3.959, 7.151, 9.949], [6.736, 7.254, 5.826], [0.355, 10.2, 10.452], [0.376, 8.959, 7.877], [8.032, 5.595, 8.127], [9.531, 3.603, 8.687], [0.558, 3.048, 8.709], [3.46, 4.846, 8.708], [6.916, 9.828, 6.425], [5.061, 5.465, 12.127], [7.879, 5.252, 12.346], [0.179, 8.973, 6.278], [4.008, 6.889, 5.441], [3.392, 2.081, 8.73], [5.607, 4.732, 5.812], [1.156, 4.093, 11.432], [7.649, 8.38, 6.617], [3.836, 6.4, 8.585], [9.908, 4.815, 6.306], [5.872, 1.86, 6.162], [1.206, 10.412, 11.872], [5.21, 6.528, 7.734], [1.148, 7.93, 10.356], [9.681, 2.095, 12.11], [7.77, 8.082, 8.227], [8.432, 6.622, 13.324], [9.302, 6.988, 9.906], [9.162, 8.438, 5.979], [3.307, 0.58, 8.107], [7.886, 6.788, 9.18], [0.648, 1.378, 12.223], [10.289, 3.635, 12.238], [0.934, 4.253, 6.201], [2.617, 4.209, 12.125], [4.21, 3.451, 8.993], [7.48, 1.254, 9.899], [8.881, 1.715, 13.428], [1.06, 9.25, 9.326], [8.688, 6.761, 15.876], [0.987, 2.714, 5.579], [4.629, 3.403, 10.552], [1.383, 4.032, 7.73], [1.86, 5.415, 5.568], [4.829, 0.07, 7.855], [1.208, 3.067, 10.166], [8.814, 1.784, 10.647], [2.594, 0.757, 6.652], [7.766, 3.491, 6.648], [6.946, 7.336, 12.832], [0.278, 0.039, 5.772], [2.464, 6.873, 6.038], [6.729, 6.486, 10.26], [0.528, 1.597, 7.961], [10.474, 6.911, 10.974], [1.073, 1.298, 6.431], [0.047, 3.053, 17.368], [10.044, 5.186, 18.95], [8.674, 5.139, 20.391], [2.41, 8.679, 24.138], [0.94, 8.682, 22.744], [1.469, 9.988, 17.443], [8.911, 8.69, 22.537], [2.412, 1.677, 24.137], [8.499, 8.548, 20.391], [2.323, 0.008, 20.726], [4.939, 5.031, 18.879], [1.264, 10.431, 24.558], [7.433, 6.761, 20.337], [2.411, 5.175, 24.135], [10.328, 3.429, 23.022], [9.404, 1.318, 16.259], [7.665, 5.181, 24.122], [3.709, 6.928, 24.508], [5.074, 6.93, 23.032], [3.364, 1.745, 20.446], [3.708, 10.428, 24.513], [7.568, 3.358, 20.794], [1.75, 8.283, 19.754], [7.421, 4.81, 18.696], [8.911, 1.68, 22.54], [4.878, 10.439, 20.843], [0.943, 5.178, 22.739], [5.072, 10.43, 23.035], [3.605, 5.143, 20.359], [9.824, 8.701, 18.89], [7.534, 10.396, 20.611], [0.561, 9.499, 13.109], [3.657, 8.684, 22.552], [4.188, 9.413, 18.577], [9.961, 6.921, 20.857], [2.366, 3.496, 20.686], [6.88, 8.662, 18.905], [6.186, 8.681, 22.739], [5.075, 3.429, 23.032], [0.898, 3.633, 19.213], [10.115, 3.295, 20.758], [6.189, 1.678, 22.745], [1.302, 4.093, 14.903], [10.33, 6.93, 23.021], [3.496, 8.817, 20.473], [8.962, 6.933, 24.49], [6.518, 10.428, 24.557], [7.664, 8.681, 24.124], [8.914, 5.182, 22.537], [6.363, 6.647, 18.455], [1.264, 3.43, 24.559], [8.96, 10.432, 24.5], [3.66, 1.676, 22.551], [4.852, 3.436, 20.922], [0.828, 10.272, 19.318], [10.029, 6.651, 16.74], [7.666, 1.679, 24.128], [10.326, 10.432, 23.025], [3.709, 3.425, 24.508], [6.078, 0.007, 19.112], [8.677, 1.581, 20.408], [6.189, 5.181, 22.738], [6.519, 3.433, 24.553], [1.267, 6.927, 24.553], [2.016, 5.431, 19.111], [8.959, 3.431, 24.493], [0.512, 6.994, 18.682], [3.66, 5.176, 22.551], [6.166, 3.362, 19.337], [0.942, 1.681, 22.743], [6.52, 6.932, 24.551], [10.048, 10.48, 20.927], [2.107, 3.145, 15.169], [4.736, 7.392, 17.475], [4.874, 0.862, 12.515], [3.39, 9.094, 16.35], [4.109, 8.555, 17.418], [1.79, 7.586, 17.189], [9.5, 3.324, 15.024], [4.712, 2.923, 13.107], [4.69, 1.777, 18.885], [6.006, 10.493, 14.384], [3.244, 7.81, 11.759], [9.838, 1.209, 18.675], [1.307, 8.699, 14.006], [5.853, 0.175, 16.887], [9.916, 1.828, 17.394], [1.902, 8.902, 16.611], [2.85, 2.198, 15.485], [9.363, 10.201, 14.699], [1.373, 6.363, 15.388], [3.298, 0.845, 17.193], [2.013, 7.624, 13.634], [1.908, 1.727, 18.944], [1.089, 9.037, 15.324], [4.419, 6.993, 20.8], [9.799, 7.068, 12.449], [5.945, 0.061, 15.629], [7.247, 1.69, 18.864]]}, "structure_after_r2SCAN": {"cell_angstrom": [10.5, 10.5, 30.0], "elements": "O O Si O Si O Si O O O O Si O Si O O Si O O O O O O Si O O O O Si O O O Si Si Si O O Si O O Si O Si O O Si Si O O Si O Si Si O Si Si O O O O O O O O O O O Si O O Si Si O O Hf Hf O O O Hf Hf O O O O Hf Hf O Hf O Hf Hf O O O O O O O Hf Hf O O O O O O O O O Hf Hf O O O Hf Hf O O Hf O Hf O O O O Hf O Hf Hf O Hf Hf O O O O O Hf O Hf O O O B O Ca O B O Ca O O O Ca O B O B B O Ca Ca Ca O O O O O B O", "tags": "000011001110110101010000001100001000010110110011101011110100011001001010111221221112122122212111212211112111122112121222212221112221122212121221111111111111111111111111111", "positions_angstrom": [[2.664, 7.051, 7.658], [5.564, 3.476, 8.13], [6.219, 0.589, 7.159], [2.446, 10.055, 9.069], [4.178, 4.004, 12.05], [6.282, 0.734, 10.753], [6.163, 3.412, 6.629], [1.375, 8.033, 5.625], [6.848, 7.024, 16.58], [8.299, 8.024, 14.471], [2.642, 10.292, 11.9], [8.824, 4.387, 7.447], [8.234, 5.702, 14.593], [6.379, 6.109, 11.686], [7.292, 1.156, 8.272], [0.861, 5.701, 10.981], [5.41, 6.345, 6.136], [3.895, 7.168, 9.949], [6.736, 7.254, 5.826], [0.299, 10.378, 10.327], [0.376, 8.959, 7.877], [8.032, 5.595, 8.127], [9.531, 3.603, 8.687], [0.558, 3.048, 8.709], [3.46, 4.846, 8.708], [6.916, 9.828, 6.425], [4.907, 5.497, 12.056], [7.693, 5.328, 12.225], [0.179, 8.973, 6.278], [4.008, 6.889, 5.441], [3.392, 2.081, 8.73], [5.607, 4.732, 5.812], [1.088, 4.173, 11.418], [7.649, 8.38, 6.617], [3.836, 6.4, 8.585], [9.908, 4.815, 6.306], [5.872, 1.86, 6.162], [1.067, 10.563, 11.794], [5.21, 6.528, 7.734], [1.009, 8.054, 10.4], [9.572, 2.229, 12.03], [7.77, 8.082, 8.227], [8.153, 6.732, 13.204], [9.214, 6.967, 9.954], [9.162, 8.438, 5.979], [3.307, 0.58, 8.107], [7.838, 6.78, 9.164], [0.541, 1.534, 12.171], [10.146, 3.771, 12.1], [0.934, 4.253, 6.201], [2.524, 4.198, 12.169], [4.21, 3.451, 8.993], [7.439, 1.256, 9.889], [8.686, 1.854, 13.282], [1.014, 9.326, 9.319], [8.178, 6.939, 15.724], [0.987, 2.714, 5.579], [4.554, 3.372, 10.574], [1.383, 4.032, 7.73], [1.86, 5.415, 5.568], [4.829, 0.07, 7.855], [1.216, 3.156, 10.153], [8.753, 1.854, 10.582], [2.594, 0.757, 6.652], [7.766, 3.491, 6.648], [6.724, 7.441, 12.592], [0.278, 0.039, 5.772], [2.464, 6.873, 6.038], [6.584, 6.457, 10.112], [0.528, 1.597, 7.961], [10.386, 6.975, 11.025], [1.073, 1.298, 6.431], [-0.704, 3.21, 17.11], [9.321, 5.36, 18.729], [7.921, 5.321, 20.13], [1.623, 8.868, 23.874], [0.153, 8.872, 22.48], [0.792, 10.182, 17.193], [8.123, 8.88, 22.273], [1.625, 1.867, 23.873], [7.78, 8.758, 20.117], [1.582, 0.212, 20.455], [4.22, 5.242, 18.621], [0.477, 10.62, 24.294], [6.699, 6.956, 20.063], [1.624, 5.365, 23.871], [9.541, 3.618, 22.758], [8.666, 1.422, 16.06], [6.878, 5.37, 23.858], [2.922, 7.117, 24.243], [4.287, 7.119, 22.768], [2.62, 1.941, 20.174], [2.921, 10.618, 24.249], [6.799, 3.556, 20.532], [1.0, 8.488, 19.571], [6.701, 4.989, 18.411], [8.124, 1.869, 22.276], [4.122, 10.638, 20.584], [0.156, 5.367, 22.475], [4.285, 10.619, 22.77], [2.875, 5.33, 20.092], [9.112, 8.889, 18.614], [6.779, 10.593, 20.367], [0.274, 9.633, 12.904], [2.87, 8.873, 22.288], [3.508, 9.547, 18.326], [9.218, 7.118, 20.588], [1.608, 3.688, 20.431], [6.185, 8.866, 18.641], [5.399, 8.87, 22.474], [4.288, 3.618, 22.767], [0.156, 3.807, 18.971], [9.353, 3.469, 20.502], [5.401, 1.867, 22.481], [0.725, 4.307, 14.79], [9.542, 7.119, 22.756], [2.764, 9.012, 20.221], [8.174, 7.122, 24.226], [5.731, 10.617, 24.292], [6.876, 8.87, 23.859], [8.127, 5.371, 22.273], [5.69, 6.845, 18.182], [0.477, 3.619, 24.294], [8.172, 10.622, 24.236], [2.873, 1.866, 22.287], [4.092, 3.626, 20.643], [0.096, 10.45, 19.067], [9.519, 6.802, 16.57], [6.879, 1.868, 23.864], [9.539, 10.622, 22.761], [2.921, 3.614, 24.243], [5.358, 0.195, 18.877], [7.922, 1.775, 20.158], [5.401, 5.37, 22.473], [5.732, 3.622, 24.289], [0.48, 7.116, 24.289], [1.3, 5.593, 18.83], [8.172, 3.62, 24.229], [-0.174, 7.166, 18.497], [2.873, 5.365, 22.287], [5.426, 3.556, 19.064], [0.155, 1.87, 22.478], [5.733, 7.121, 24.287], [9.283, 10.64, 20.66], [1.498, 3.309, 14.926], [4.13, 7.592, 17.112], [4.749, 0.946, 12.404], [2.742, 9.311, 16.096], [3.464, 8.736, 17.142], [1.23, 7.797, 17.082], [8.876, 3.474, 14.906], [4.663, 2.978, 13.128], [3.962, 1.959, 18.615], [5.977, 10.623, 14.265], [3.107, 7.928, 11.728], [9.115, 1.395, 18.454], [0.923, 8.809, 13.836], [5.16, 0.385, 16.649], [9.178, 1.977, 17.168], [1.276, 9.071, 16.428], [2.191, 2.283, 15.103], [8.889, 10.329, 14.509], [0.928, 6.559, 15.275], [2.619, 1.038, 16.921], [1.732, 7.791, 13.519], [1.189, 1.93, 18.663], [0.491, 9.062, 15.124], [3.662, 7.182, 20.54], [9.638, 7.088, 12.474], [5.596, 0.242, 15.463], [6.525, 1.885, 18.604]]}, "run_times": ["melt and quench of 2 cells with the learned potential PET-MAD, 64 runs (171 atoms): 2,069 to 6,524 s each on 4 vCPUs (AMD EPYC, Intel Xeon).", "r²SCAN relaxation, 128 runs (171 atoms): 123 to 849 s each on 16 vCPUs (AMD EPYC, Intel Xeon).", "HSE06 single point, 4 runs (171 atoms): 473 to 707 s each on 16 vCPUs (AMD EPYC)."]}